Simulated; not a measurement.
{"formula": "MgCoSn4", "space_group": "I4/mcm", "property": "orbital make-up of the electronic states", "method": {"name": "r²SCAN, with Löwdin's projections of the states", "program": "our DFT code", "known_error": "In our tests on 61 crystals, our DFT code and VASP agreed within 0.05 eV on a centre and 1 point on a share nine times in ten, but another choice of orbitals often changes a share by 10 to 60% of itself, and typically moves a centre by 0.1 eV, or by 0.3 for an early metal's d and 0.7 for a metal's p."}, "notes": ["Our DFT code projects the states on free atoms' orbitals, made orthogonal by Löwdin's method, and our own script averages over energy, so counts and shares are approximate.", "A shell's centre is the mean energy of the middle 80% of its filled states, over all its element's atoms, and its marks are the means around their 10% and 90% points. Its count includes its share of the bonds, so a formally empty shell has one too.", "Energies are from the Fermi level, and states are counted down to −12 eV, or −17 for Sn 5s and Sn 5p. A shell may have gaps between its marks, so its centre is a mean and needn't be a level. Weight in a distant band can pull a mark far out, and the centre too.", "Densities of states are of both spins, and are converged to about 5%, except beside narrow peaks and in dips. Those at the Fermi level are averaged over about 0.1 eV, so beside a steep edge they take in its tail.", "The rest of the states lies in shells that aren't named, such as most elements' outer s, or in no orbital, as between the atoms. Most metals' empty p shells aren't projected on, so their neighbours' counts and shares take in part of that weight.", "These states are calculated without spin–orbit coupling, which would split Sn 5p.", "The remaining notes are on the crystal's structure and ground state.", "r²SCAN puts the magnetic metals Cr, Fe and Co too low in energy beside many of their compounds, so one that has been made can seem unstable, most of all where that element is among its competing phases. r²SCAN puts grey tin, the reference for Sn, about 0.1 eV per atom too far below white tin, the metal (against the real difference in Mehl et al., arXiv:2010.07168). So a metal's formation energy can be about 0.1 eV too high for each Sn atom, as our fit to measured intermetallics also finds, with a wide scatter. That changes its energy above the hull only where elemental Sn is a competing phase.", "r²SCAN can give a metal moments that are too large, or that the real one lacks, and can choose the wrong order."], "values": {"filled_shells": {"Co 3d": {"electrons_per_atom": 8.0, "centre_eV": -2.08, "lower_mark_eV": -3.5, "upper_mark_eV": -0.9}, "Sn 5s": {"electrons_per_atom": 1.6, "centre_eV": -7.23, "lower_mark_eV": -10.6, "upper_mark_eV": -2.4}, "Sn 5p": {"electrons_per_atom": 2.7, "centre_eV": -3.57, "lower_mark_eV": -8.4, "upper_mark_eV": -0.9}}, "states_at_the_fermi_level_per_eV_per_atom": 0.29, "mean_states_per_eV_per_atom_in_ranges_from_the_fermi_level": {"−1.5 to 0 eV": 0.58, "−0.3 to 0 eV": 0.26, "0 to 0.3 eV": 0.48, "0 to 1.5 eV": 0.52}, "shares_at_the_fermi_level_percent": {"Sn 5p": 55, "Co 3d": 20, "Sn 5s": 16, "the rest": 9}, "states_at_the_fermi_level_per_eV_per_atom_of_its_element": {"Co 3d": 0.35, "Sn 5s": 0.072, "Sn 5p": 0.24}}, "structure": {"cell": {"a": 6.667, "c": 11.729}, "sites": [["Mg", "4c", 0, 0, 0], ["Co", "4a", 0, 0, 0.25], ["Sn", "16l", 0.1591, 0.6591, 0.1413]], "relaxed_in": "r²SCAN", "starting_structure": "a calculated one, made by putting other elements into a structure from the Materials Project or the Crystallography Open Database and relaxing it with the learned potential PET-OMat"}, "ground_state": {"method": "r²SCAN", "program": "our DFT code", "energy_above_hull_meV_per_atom": 127, "magnetic_order": "ferromagnetic"}, "notes_on_the_results": {"notes": ["Within 1.5 eV of the Fermi level the density of states, per eV and atom and averaged over about 0.1 eV, is highest (0.88) at −1.25 eV. Within 1.5 eV of the Fermi level it is lowest (0.25) at −0.25 eV."]}, "run_times": {"this_property": ["Our DFT code, r²SCAN single point with density of states (12 atoms, 6×6×6 k-mesh, 12×12×12 k-mesh for the density of states, spin-polarised): 55 s on 16 vCPUs (AMD EPYC)."]}}